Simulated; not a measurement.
{"formula": "Ca2MgSi2O7", "space_group": "P2_1/c", "property": "spin–orbit splittings at the band edges", "method": {"name": "r²SCAN with spin–orbit coupling", "program": "dft", "known_error": "In our tests on 11 semiconductors with no atom heavier than tellurium, r²SCAN's split-off energies were typically 5% under the measured ones (in Carrier and Wei, arXiv:cond-mat/0403409), while its gaps are usually too narrow, and its spin splittings have had only one test against measurement (Sakano et al., arXiv:1205.3005)."}, "notes": ["The bands, and so the gap, were made self-consistent with spin–orbit coupling, with no atom moved.", "The crystal has an inversion, which with time reversal keeps every level twofold, so no band's spins are split.", "The remaining notes are on the crystal's structure and ground state.", "The gap in r²SCAN is typically 20 to 30% too narrow, by our tests."], "values": {"r²SCAN_gap_without_the_coupling_eV": 5.46, "r²SCAN_gap_with_the_coupling_eV": 5.46, "valence_top_at": "Γ", "conduction_bottom_at": "Γ", "valence_spin_splitting_meV": 0, "valence_spin_splitting_coefficient_α_eV_Å": 0, "conduction_spin_splitting_meV": 0, "conduction_spin_splitting_coefficient_α_eV_Å": 0}, "measured": ["Measured on Ca2MgSi2O7 (P-421m): optical gap 7.0 eV (roughly, between 10 K and room temperature, from the excitation spectra of Eu²⁺)."], "structure": {"cell": {"a": 9.122, "b": 7.71, "c": 9.826, "beta": 121.43}, "sites": [["Ca", "4e", 0.0702, 0.2175, 0.026], ["Ca", "4e", 0.4187, 0.5536, 0.6987], ["Mg", "4e", 0.2155, 0.6052, 0.8882], ["Si", "4e", 0.1607, 0.541, 0.2878], ["Si", "4e", 0.3864, 0.2295, 0.4181], ["O", "4e", 0.0045, 0.0619, 0.6404], ["O", "4e", 0.1426, 0.5512, 0.4442], ["O", "4e", 0.179, 0.7287, 0.2243], ["O", "4e", 0.2503, 0.095, 0.2837], ["O", "4e", 0.3404, 0.0705, 0.8408], ["O", "4e", 0.3745, 0.2266, 0.5759], ["O", "4e", 0.432, 0.6856, 0.0671]], "relaxed_in": "r²SCAN", "starting_structure": "a calculated one from the Materials Project"}, "ground_state": {"method": "r²SCAN", "program": "dft", "energy_above_hull_meV_per_atom": 20, "magnetic_order": "none"}, "notes_on_the_results": {"notes": ["Without the coupling, neither edge is a threefold level that lies clear of the other bands, so no split-off energy is given."]}, "run_times": {"this_property": ["r²SCAN+SOC single point with band energies (48 atoms, 3×3×3 k-mesh, with a search for the band edges over many further k-points): 52 s on 16 vCPUs (AMD EPYC)."]}}